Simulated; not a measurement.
{"formula": "ZrGeF6", "space_group": "P2/c", "property": "Seebeck coefficient against doping and temperature", "of": {"carriers": "electrons"}, "method": {"name": "Boltzmann equation at a constant relaxation time, on r²SCAN's bands with spin–orbit coupling and without rVV10", "program": "The DFT code and BoltzTraP2 26.3.1", "known_error": "In our only tests with gaps over 1 eV in r²SCAN, on three oxides and TiCoSb, whose gaps reach 2.2 eV, it fell short of all 14 measured coefficients, typically by a third."}, "notes": ["BoltzTraP2 interpolated the bands from 134 k-points that symmetry leaves distinct, and misses further points near the edges by about 1 meV.", "Each mass is that of one parabolic band with as many electrons and the same conductivity or Seebeck coefficient.", "While one sign of carrier conducts, the coefficient depends on how the relaxation time changes with energy, and not on its length. The second set of values has scattering in proportion to the density of states, which in doped crystals missed measurements by more, nearly always falling short, and sometimes had the wrong sign.", "Doping only moves the Fermi level in the static crystal's bands, which is crude at 10²¹ per cm³. Phonon drag and polarons are left out, and whether the crystal can be so doped or so heated isn't calculated.", "The remaining notes are on the crystal's structure and ground state.", "The gap of a halide in r²SCAN+rVV10 is typically 25 to 35% too narrow, by our tests."], "caution": "Some of these results are doubtful; see the notes after them.", "structure": {"cell": {"a": 6.422, "b": 5.195, "c": 7.114, "beta": 118.74}, "sites": [["Zr", "2e", 0, 0.0363, 0.25], ["Ge", "2f", 0.5, 0.5902, 0.25], ["F", "4g", 0.105, 0.1963, 0.0173], ["F", "4g", 0.2424, 0.3112, 0.4174], ["F", "4g", 0.3256, 0.15, 0.8053]], "relaxed_in": "r²SCAN+rVV10", "starting_structure": "a guess, made by putting other elements into another crystal's structure, and relaxing or resizing it with learned potentials"}, "values": {"net_doping_per_cm3": [1e+18, 1e+19, 1e+20, 1e+21], "seebeck_coefficient_microvolt_per_K": {"300 K": [-732, -533, -337, -150], "600 K": [-788, -589, -391, -191], "900 K": [-813, -614, -416, -215]}, "seebeck_coefficient_with_scattering_by_density_of_states_microvolt_per_K": {"300 K": [-668, -469, -274, -99], "600 K": [-754, -556, -358, -164], "900 K": [-807, -609, -411, -216]}, "seebeck_coefficient_by_axis_microvolt_per_K": {"best conducting": {"300 K": [-744, -546, -349, -162], "600 K": [-793, -595, -396, -196], "900 K": [-813, -615, -416, -214]}, "second": {"300 K": [-690, -492, -294, -97], "600 K": [-757, -559, -360, -163], "900 K": [-804, -606, -408, -212]}, "third": {"300 K": [-692, -494, -296, -102], "600 K": [-773, -575, -377, -184], "900 K": [-830, -632, -434, -241]}}, "conductivity_over_relaxation_time_1e18_per_ohm_m_s": {"300 K": [0.004, 0.04, 0.39, 3.3], "600 K": [0.0023, 0.023, 0.22, 2.0], "900 K": [0.0015, 0.015, 0.15, 1.3]}, "conductivity_over_relaxation_time_by_axis_1e18_per_ohm_m_s": {"best conducting": {"300 K": [0.0092, 0.092, 0.91, 8.0], "600 K": [0.0056, 0.056, 0.56, 5.1], "900 K": [0.0037, 0.037, 0.37, 3.4]}, "second": {"300 K": [0.0023, 0.023, 0.22, 1.4], "600 K": [0.00093, 0.0092, 0.09, 0.73], "900 K": [0.00055, 0.0055, 0.055, 0.48]}, "third": {"300 K": [0.00051, 0.0051, 0.049, 0.34], "600 K": [0.00022, 0.0022, 0.022, 0.18], "900 K": [0.00015, 0.0015, 0.015, 0.13]}}, "fermi_level_above_the_conduction_band_bottom_eV": {"300 K": [-0.16, -0.1, -0.04, 0.03], "600 K": [-0.39, -0.27, -0.15, -0.02], "900 K": [-0.63, -0.45, -0.27, -0.09]}, "conductivity_mass_in_electron_masses": {"300 K": [7.0, 7.1, 7.2, 8.6], "600 K": [12, 13, 13, 14], "900 K": [19, 19, 19, 21]}, "seebeck_mass_in_electron_masses": {"300 K": [6.3, 6.3, 6.3, 6.1], "600 K": [4.9, 4.9, 4.8, 4.4], "900 K": [3.9, 3.9, 3.9, 3.6]}, "highest_power_factor_over_relaxation_time_1e10_W_per_m_K2_s": {"300 K": 7.6, "600 K": 7.3, "900 K": 6.2}, "doping_at_that_power_factor_per_cm3": {"300 K": 7e+20, "600 K": 9e+20, "900 K": 1e+21}, "seebeck_coefficient_at_that_power_factor_microvolt_per_K": {"300 K": -180, "600 K": -198, "900 K": -215}, "gap_of_these_bands_eV": 4.84}, "ground_state": {"method": "r²SCAN+rVV10", "program": "dft", "energy_above_hull_meV_per_atom": 18, "magnetic_order": "none"}, "notes_on_the_results": {"notes": ["The electrons are so heavy that they may hop rather than move in bands, which the calculation assumes.", "The bands have a gap of 4.84 eV, against a gap of 4.84 eV without spin–orbit coupling.", "Within 0.3 eV of their bottom, the conduction bands have minima at the zone-boundary point k = (0.5, 0, 0) (one valley). Here k is in the reciprocal axes of the conventional cell. Valleys with a barrier of under 15 meV between them count as one.", "The values without an axis are for grains of all orientations side by side. In so low a symmetry the axes are the conductivity's principal ones, which are found anew at each doping and temperature. It can conduct under 5% as well along the third as it does at best, so the coefficient there is of little use.", "The highest power factor is sought among the dopings of 10¹⁷ to 10²¹ per cm³ that give the coefficient the carriers' own sign, and leave the Fermi level within 0.5 eV of the gap. At 900 K it is still rising at one of those limits.", "The remaining notes are on the crystal's structure and ground state.", "An estimate puts this formula's other structure higher. It rests on a stored DFT result in the DFT code's r²SCAN, shifted by a fit to the scale of the DFT code's r²SCAN+rVV10. Only the shift depends on a structure that a learned potential relaxed."]}, "run_times": {"this_property": ["r²SCAN single point (16 atoms, 48 k-points): 9 s on 4 vCPUs (AMD EPYC).", "r²SCAN single point (16 atoms, 192 k-points): 7 s on 16 vCPUs (AMD EPYC).", "r²SCAN single point with band energies (16 atoms, 48 k-points, bands at 104 k-points): 9 s on 16 vCPUs (AMD EPYC).", "r²SCAN single point with band energies (16 atoms, 48 k-points, bands at 18 k-points): 10 s on 4 vCPUs (AMD EPYC).", "r²SCAN+SOC single point with band energies, 2 runs (16 atoms, 48 k-points): 19 s (bands at 65 k-points) and 21 s (bands at 105 k-points) on 16 vCPUs (AMD EPYC).", "BoltzTraP2, band interpolation and Boltzmann transport (16 atoms, 8 bands, 134 irreducible k-points): 4 s on 4 vCPUs (AMD EPYC).", "BoltzTraP2, band interpolation and search for valleys (16 atoms, 8 bands, 134 irreducible k-points): 2 s on 4 vCPUs (AMD EPYC).", "Together these used 17 vCPU-minutes."]}}